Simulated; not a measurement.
{"formula": "BaSrPb2Br8", "space_group": "Pmmm", "property": "relaxed structure and formation energy", "method": {"name": "r²SCAN+rVV10", "program": "dft"}, "notes": ["A learned potential took the relaxation's first steps, and DFT finished it. No distortion of lower symmetry was looked for, except any that an order of spins or orbitals brings, so the crystal may be unstable against one.", "The values with spin–orbit coupling rest on a further run, with no atom moved. All the others leave it out. In our tests on four compounds of Pb, formation energies lay 0.12 eV per atom below measured enthalpies on average without the coupling, and 0.03 below with it.", "The hull is built from a list of measured and predicted phases of these elements, in the same method. Most of those were relaxed by a learned potential and then loosely by DFT, which in a few left the potential's cell as it was.", "Without spin–orbit coupling, which lowers free atoms of Tl, Pb, Bi and Po, the cohesive energy is too high.", "A label such as Br1 counts that element's sites, in the structure's order.", "The formation energy is relative to bcc Ba, fcc Sr (ferromagnetic in r²SCAN+rVV10, unlike the real metal; the moments lower that metal by about 8 meV per Sr atom), fcc Pb and solid Br₂.", "Our list of phases has no other structure of this formula, so none was compared.", "Without spin–orbit coupling, the gap in r²SCAN+rVV10 of a halide of Tl or Pb is typically about 10% too narrow.", "With spin–orbit coupling a gap in r²SCAN+rVV10 is usually too narrow, so it needn't be nearer the real one than the gap without."], "caution": "Some of these results are doubtful; see the notes after them.", "structure": {"cell": {"a": 5.253, "b": 7.417, "c": 10.442}, "sites": [["Ba", "1a", 0, 0, 0], ["Sr", "1c", 0, 0, 0.5], ["Pb", "2t", 0.5, 0.5, 0.2548], ["Br", "2o", 0.5, 0.2612, 0], ["Br", "2p", 0.5, 0.2488, 0.5], ["Br", "4u", 0, 0.256, 0.2575]], "relaxed_in": "r²SCAN+rVV10", "before_relaxation": {"source": "a calculated one from the Alexandria database", "space_group": "P2/m", "cell": {"a": 7.037, "b": 9.488, "c": 7.294, "beta": 90.56}, "sites": [["Ba", "1a", 0, 0, 0], ["Sr", "1b", 0, 0.5, 0], ["Pb", "2l", 0.5, 0.2553, 0.5], ["Br", "2m", 0.272, 0, 0.6428], ["Br", "2n", 0.2645, 0.5, 0.6587], ["Br", "4o", 0.2441, 0.2619, 0.1589]]}}, "values": {"formation_energy_eV_per_atom": -1.733, "energy_above_hull_meV_per_atom": 41, "cohesive_energy_eV_per_atom": 3.59, "band_gap_eV": 2.98, "gap_is_direct": false, "least_direct_gap_eV": 3.05, "density_g_per_cm3": 5.22, "volume_Å3_per_atom": 33.9, "magnetic_order": "none", "formation_energy_with_spin_orbit_eV_per_atom": -1.68, "band_gap_with_spin_orbit_eV": 2.56, "least_direct_gap_with_spin_orbit_eV": 2.6, "dimensions_of_bonding": 3, "is_polar": false, "nearest_neighbours_Å": {"Sr–Br": 3.16, "Pb–Br": 3.17, "Ba–Br": 3.26}, "neighbours": {"Ba": "8 Br (4 at 3.26 and 4 at 3.29 Å) [BaBr₈ cube]", "Sr": "8 Br (4 at 3.16 and 4 at 3.21 Å) [SrBr₈ cube]", "Pb": "8 Br (2 at 3.17, 4 at 3.19 and 2 at 3.20 Å) [PbBr₈ cube]", "Br1": "2 Pb at 3.20 Å and 2 Ba at 3.26 Å", "Br2": "2 Pb at 3.17 Å and 2 Sr at 3.21 Å", "Br3": "1 Sr at 3.16 Å, 2 Pb at 3.19 Å and 1 Ba at 3.29 Å"}, "lowest_mixture_of_other_formulas": [{"formula": "PbBr2", "space_group": "Pnma", "share_of_atoms": 0.5, "formation_energy_eV_per_atom": -1.055, "structure_is_from": "the Materials Project"}, {"formula": "Ba2SrBr6", "space_group": "P-62m", "share_of_atoms": 0.375, "formation_energy_eV_per_atom": -2.517, "structure_is_by_analogy": true}, {"formula": "SrBr2", "space_group": "P4/n", "share_of_atoms": 0.125, "formation_energy_eV_per_atom": -2.424, "structure_is_from": "the Materials Project"}], "energy_above_that_mixture_meV_per_atom": 41}, "notes_on_the_results": {"notes": ["The crystal's relaxation moved far from the starting structure.", "The crystal's relaxation began in space group P2/m with 12 atoms in the primitive cell, and ended within 0.03 Å of the higher symmetry of space group Pmmm.", "Through its 8 Br, Ba shares edges with 2 Ba, 2 Sr and 8 Pb. Through its 8 Br, Sr shares edges with 2 Ba, 2 Sr and 8 Pb. Through its 8 Br, Pb shares edges with 4 Ba, 4 Sr and 4 Pb.", "No moments survive from a start with parallel spins.", "The band gap is indirect, from the zone-boundary point k = (0.5, 0, 0) to the zone-boundary point k = (0, 0.5, 0). The least direct gap lies at the zone-boundary point k = (0, 0.5, 0). Here k is in the reciprocal axes of the conventional cell."], "on_the_method": {"known_error": "On compounds with a large volume per atom in our tests, it missed measured formation enthalpies by 0.06 eV per atom and volumes by 1.7% on average. Its competing phases and elements may have used any of our builds. Put on one zero, their energies agreed within 0.13 meV per atom in nine of ten, but about one magnetic run in fifty ended in another state."}}, "run_times": {"relaxation_and_ground_state": ["The learned potential PET-MAD, first guess at the structure, which DFT may not use (12 atoms): 15 s on 4 vCPUs (AMD EPYC).", "r²SCAN+rVV10 single point, 2 runs (12 atoms): 11 s (16 k-points) and 24 s (24 k-points, spin-polarised) on 4 vCPUs (Intel Xeon).", "r²SCAN+rVV10 relaxation, 3 runs (12 atoms): from 10 s (24 k-points, 3 steps) to 23 s (24 k-points, 13 steps) on 16 vCPUs (Intel Xeon), summing to 48 s.", "r²SCAN+rVV10 single point with band energies, 2 runs (12 atoms, 24 k-points): 9 s (bands at 38 k-points) and 18 s (bands at 68 k-points) on 16 vCPUs (Intel Xeon).", "r²SCAN+rVV10+SOC single point with band energies, 2 runs (12 atoms, 16 k-points): 23 s (bands at 12 k-points) and 27 s (with a search for the band edges over many further k-points) on 16 vCPUs (Intel Xeon).", "Together these used 37 vCPU-minutes."]}}